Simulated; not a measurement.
{"formula": "Pt2CuAg", "space_group": "R3m", "property": "orbital make-up of the electronic states", "method": {"name": "r²SCAN, with Löwdin's projections of the states", "program": "our DFT code", "known_error": "In our tests on 61 crystals, our DFT code and VASP agreed within 0.05 eV on a centre and 1 point on a share nine times in ten, but another choice of orbitals often changes a share by 10 to 60% of itself, and typically moves a centre by 0.1 eV, or by 0.3 for an early metal's d and 0.7 for a metal's p."}, "notes": ["Our DFT code projects the states on free atoms' orbitals, made orthogonal by Löwdin's method, and our own script averages over energy, so counts and shares are approximate.", "A shell's centre is the mean energy of the middle 80% of its filled states, over all its element's atoms, and its marks are the means around their 10% and 90% points. Its count includes its share of the bonds, so a formally empty shell has one too.", "Energies are from the Fermi level, and states are counted down to −12 eV. A shell may have gaps between its marks, so its centre is a mean and needn't be a level. Weight in a distant band can pull a mark far out, and the centre too.", "Densities of states are of both spins, and are converged to about 5%, except beside narrow peaks and in dips. Those at the Fermi level are averaged over about 0.1 eV, so beside a steep edge they take in its tail.", "The rest of the states lies in shells that aren't named, such as most elements' outer s, or in no orbital, as between the atoms. Most metals' empty p shells aren't projected on, so their neighbours' counts and shares take in part of that weight.", "These states are calculated without spin–orbit coupling, which would split Pt 5d."], "caution": "The crystal's structure or ground state is in some doubt; see the notes after the results.", "structure": {"cell": {"a": 2.757, "c": 27.064}, "sites": [["Pt", "3a", 0, 0, 0], ["Pt", "3a", 0, 0, 0.179], ["Cu", "3a", 0, 0, 0.5896], ["Ag", "3a", 0, 0, 0.4226]], "relaxed_in": "r²SCAN", "starting_structure": "a calculated one from the Alexandria database"}, "values": {"filled_shells": {"Pt 5d": {"electrons_per_atom": 9.1, "centre_eV": -3.15, "lower_mark_eV": -5.7, "upper_mark_eV": -0.8}, "Cu 3d": {"electrons_per_atom": 9.8, "centre_eV": -2.22, "lower_mark_eV": -4.0, "upper_mark_eV": -0.9}, "Ag 4d": {"electrons_per_atom": 9.9, "centre_eV": -4.62, "lower_mark_eV": -6.2, "upper_mark_eV": -2.6}}, "states_at_the_fermi_level_per_eV_per_atom": 0.39, "mean_states_per_eV_per_atom_in_ranges_from_the_fermi_level": {"−1.5 to 0 eV": 1.25, "−0.3 to 0 eV": 0.42, "0 to 0.3 eV": 0.39, "0 to 1.5 eV": 0.34}, "shares_at_the_fermi_level_percent": {"Pt 5d": 66, "Cu 3d": 9, "Ag 4d": 2, "the rest": 23}, "states_at_the_fermi_level_per_eV_per_atom_of_its_element": {"Pt 5d": 0.51, "Cu 3d": 0.14, "Ag 4d": 0.034}}, "ground_state": {"method": "r²SCAN", "program": "our DFT code", "energy_above_hull_meV_per_atom": 8, "magnetic_order": "none"}, "notes_on_the_results": {"notes": ["Within 1.5 eV of the Fermi level the density of states, per eV and atom and averaged over about 0.1 eV, is highest (2.08) at −1.00 eV. Within 1.5 eV of the Fermi level it is lowest (0.30) at the upper end of that range.", "The remaining notes are on the crystal's structure and ground state.", "Another structure of this formula, one from Alexandria in space group R-3m, lies 6 meV per atom below the crystal."]}, "run_times": {"this_property": ["Our DFT code, r²SCAN single point with density of states (4 atoms, 15×15×15 k-mesh, 27×27×27 k-mesh for the density of states): 38 s on 16 vCPUs (AMD EPYC)."]}}